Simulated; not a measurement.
{"formula": "CaAuZn3", "space_group": "Cmcm", "property": "electric field gradients and quadrupole couplings", "method": {"name": "r²SCAN", "program": "dft", "known_error": "These runs use's own PAW data, which differ from the ground state's."}, "notes": ["The gradients are for atoms at rest. Vzz is the tensor's principal value of largest size. A coupling is the size of eQVzz/h, for the isotope's tabulated quadrupole moment Q (Stone, IAEA, INDC(NDS)-0833, 2021). A site's number counts its element's sites in the structure's order.", "Spin–orbit coupling is left out, which can move the gradients at and beside Au. In our tests it moved some heavy elements' by next to nothing, and Bi's in Bi₂Se₃ by over half."], "caution": "Some of these results are doubtful; see the notes after them.", "values": {"sites": {"Ca": {"Vzz_1e21_V_per_m2": 1.91, "asymmetry": 0.05, "isotope": "43Ca", "quadrupole_coupling_size_MHz": 1.88, "highest_NQR_line_MHz": 0.403}, "Au": {"Vzz_1e21_V_per_m2": -11.8, "asymmetry": 0.28, "Vzz_axis": "along b (towards a neighbouring Zn)", "isotope": "197Au", "quadrupole_coupling_size_MHz": 156, "highest_NQR_line_MHz": 79.0}, "Zn1": {"Vzz_1e21_V_per_m2": -3.47, "asymmetry": 0.2, "isotope": "67Zn", "quadrupole_coupling_size_MHz": 10.2, "highest_NQR_line_MHz": 3.05}, "Zn2": {"Vzz_1e21_V_per_m2": -1.45, "asymmetry": 0.11, "isotope": "67Zn", "quadrupole_coupling_size_MHz": 4.26, "highest_NQR_line_MHz": 1.28}}}, "structure": {"cell": {"a": 5.807, "b": 11.418, "c": 5.789}, "sites": [["Ca", "4c", 0, 0.2519, 0.25], ["Au", "4c", 0, 0.6403, 0.25], ["Zn", "4c", 0, 0.8636, 0.25], ["Zn", "8e", 0.2417, 0, 0]], "relaxed_in": "r²SCAN", "starting_structure": "a calculated one from the Alexandria database"}, "ground_state": {"method": "r²SCAN", "program": "dft", "energy_above_hull_meV_per_atom": 38, "magnetic_order": "none"}, "notes_on_the_results": {"notes": ["By Löwdin's projections in the DFT code, Au's d orbitals hold 9.75 electrons, and dxy + dx²−y² − (dxz + dyz)/2 − dz² is 0.00, with z along the axis of Vzz. These counts move charge from anions to cations, so they compare only between sites with like neighbours, and to about 0.03 electron. A positive imbalance makes Vzz more positive, but uneven p orbitals, which aren't counted, often outweigh it.", "The gradient at Au is less sure than the known error says. Those of linear gold(I) were 11 to 38% too small, and those of square-planar gold(III) up to 1.9 mm/s off, most of all where the measured one is near zero.", "At Ca, Zn1 and Zn2, a coarser mesh of k-points may change the gradient by up to a quarter, or by 0.04 × 10²¹ V/m² where it is small."]}, "run_times": {"this_property": ["r²SCAN single point with electric field gradients (10 atoms, 2,000 k-points): 95 s on 4 vCPUs (Intel Xeon).", "r²SCAN single point with electric field gradients on a coarser k-mesh as a check (10 atoms, 972 k-points): 66 s on 4 vCPUs (Intel Xeon).", "r²SCAN single point (10 atoms, 432 k-points): 44 s on 4 vCPUs (Intel Xeon).", "Together these used 14 vCPU-minutes."]}}